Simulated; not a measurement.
{"formula": "NpOCl4", "space_group": "I4/m", "property": "effective masses", "method": {"name": "r²SCAN+rVV10 without spin–orbit coupling or phonons, as the bare bands' conductivity masses, averaged over each edge's carriers at 300 K", "program": "The DFT code and BoltzTraP2 26.3.1"}, "notes": ["A carrier's mass is the harmonic mean over directions.", "The distance to the next band is the least at one k-point, among the states within 0.1 eV of the edge.", "The moments are held in their order, which a real crystal may have lost at 300 K. Another order, even of nearly the same energy, can halve or double a heavy mass.", "Values are capped at 50 mₑ. A heavier mass is only rough, and the interpolation's noise can make it far too light.", "In reality an actinide's 5f bands are much changed by spin–orbit coupling and by correlation, which are left out, so the figures for any edge that is made of them are only a rough guide.", "The remaining notes are on the crystal's structure and ground state.", "A partly filled 5f shell has several states in r²SCAN, and a calculation can end in one that is up to 0.1 eV per atom above the lowest, with another gap and another ranking of the magnetic orders.", "The ground state's moments on neptunium are the spins alone, without the orbital moments that spin–orbit coupling brings. The real moments on neptunium, and their order, may be quite different, or they may vanish.", "r²SCAN puts the filled 5f levels of neptunium too high and the empty ones too low, so the real gap may be much wider than r²SCAN's, as it was by 1.5 to 2 eV in our tests of three dioxides.", "With spin–orbit coupling a gap in r²SCAN+rVV10 is usually too narrow, so it needn't be nearer the real one than the gap without.", "r²SCAN+rVV10 can choose the wrong magnetic order, or give one to a crystal that really has none."], "caution": "Some of these results are doubtful; see the notes after them.", "structure": {"cell": {"a": 8.758, "c": 4.047}, "sites": [["Np", "2a", 0, 0, 0], ["O", "2b", 0, 0, 0.5], ["Cl", "8h", 0.0727, 0.2708, 0]], "relaxed_in": "r²SCAN+rVV10", "starting_structure": "a calculated one, made by putting other elements into a structure from the Materials Project or the Crystallography Open Database and relaxing it with the learned potential PET-OMat"}, "values": {"electron_mass_mₑ": 3.7, "electron_masses_by_direction_mₑ": {"in the ab plane": "over 50", "along c": 1.3}, "electron_density_of_states_mass_mₑ": 12, "effective_density_of_conduction_states_at_300_K_per_cm3": 1.1e+21, "distance_to_the_next_conduction_band_of_its_spin_eV": 0.0, "hole_mass_mₑ": 4.2, "hole_masses_by_direction_mₑ": {"in the ab plane": 3.7, "along c": 5.7}, "hole_density_of_states_mass_mₑ": 6.7, "effective_density_of_valence_states_at_300_K_per_cm3": 4.3e+20, "distance_to_the_next_valence_band_of_its_spin_eV": 0.05}, "ground_state": {"method": "r²SCAN+rVV10", "program": "dft", "energy_above_hull_meV_per_atom": 25, "magnetic_order": "antiferromagnetic"}, "notes_on_the_results": {"notes": ["Electrons: 52 mₑ in the ab plane and 1.30 along c, with a harmonic mean of 3.71. Their density-of-states mass, with all bands and valleys, is 12.4 mₑ. At the edge's own wavevector, the next band of its spin lies 0.04 eV higher. Among the states within 0.1 eV of the edge, that vertical distance falls to zero.", "HSE06 puts a band edge in another valley, so the masses may differ from these.", "The magnetic cell is twice as large as the crystal's primitive cell. That folds the bands, so the next band can be the same one, brought from another wavevector.", "The remaining notes are on the crystal's structure and ground state.", "The crystal's relaxation moved far from the starting structure."], "on_the_method": {"known_error": "We have no test on magnets or on bands as narrow as its electrons' and holes', whose masses depend strongly on the functional, and whose real carriers often hop as small polarons."}}, "run_times": {"this_property": ["r²SCAN+rVV10 single point with band energies, 5 runs (12 atoms, 180 k-points, spin-polarised): from 61 s to 2.5 min (both of those: bands at 320 k-points) on 16 vCPUs, summing to 8.3 min.", "BoltzTraP2, band interpolation and Boltzmann transport (12 atoms, 30 bands, 633 irreducible k-points): 17 s on 4 vCPUs (Intel Xeon).", "Together these used 2.2 vCPU-hours."]}}